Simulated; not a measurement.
{"formula": "MgZnO2", "space_group": "Pmc2_1", "property": "a calculation that gave no result", "of": {"calculation": "a search for hops corrected by DFT", "settings": {"ion": "Mg", "by": "interstitial", "directions": 1}}, "method": {"name": "a search for hops corrected by DFT, for the crystal as relaxed in r²SCAN", "program": "UPET 0.3.1, and the DFT code"}, "notes": ["The remaining notes are on the crystal's structure and ground state.", "The gap in r²SCAN is typically 20 to 30% too narrow, by our tests."], "structure": {"cell": {"a": 3.265, "b": 5.614, "c": 5.153}, "sites": [["Mg", "2a", 0, 0.1706, 0], ["Zn", "2b", 0.5, 0.3329, 0.5002], ["O", "2a", 0, 0.1638, 0.6163], ["O", "2b", 0.5, 0.3324, 0.1146]], "relaxed_in": "r²SCAN", "starting_structure": "an ordered model of a disordered alloy, made by putting other elements into a structure from the Materials Project or the Crystallography Open Database and relaxing it with the learned potential PET-OMat"}, "ground_state": {"method": "r²SCAN", "program": "dft", "energy_above_hull_meV_per_atom": 51, "magnetic_order": "none"}, "notes_on_the_results": {"notes": ["No barrier is given for interstitial Mg, since DFT didn't settle the saddle in 10 steps from the learned potential's structure. The search ran in the learned potential PET-OMat, in a supercell of 64 atoms that repeats every 10.0 Å, with the crystal's lattice held. The interstitial is made by adding Mg²⁺, against a uniform background charge. As the potential relaxes it in this supercell, without DFT, the interstitial can rest in several forms. Form A is at (0.50, 0.67, 0.20), with 4 O at 1.94 to 2.06 Å and 2 Zn at 2.44 to 2.70 Å (1 atom of Zn has moved 1.6 Å). Form B, which is 0.16 eV higher, is at (0.00, 0.50, 0.34), with 6 O at 2.05 to 2.20 Å and 4 Zn at 2.44 to 2.72 Å. Form C, which is 0.53 eV higher, is at (0.50, 0.00, 0.34), with 6 O at 2.03 to 2.16 Å and 2 Zn at 2.42 to 2.73 Å. In r²SCAN, form B is the lowest, and form A is 0.33 eV higher and form C is 0.39 eV higher. Energies are counted from the interstitial's lowest form, and the potential's values, in the same supercell, are in brackets. Those, and the lengths of the hops, come from structures that the potential relaxed and DFT didn't. The interstitial's hop calculated in r²SCAN is one from form B to form A, of 1.98 Å, with its saddle at 1.79 eV (0.75). DFT's steps broke off before they had settled the saddle at 1.79 eV, so that energy is only the last step's, and is no result. The potential's own energies, on structures that it relaxed and DFT didn't, give 0.75 eV in this supercell. Taken as they stand, DFT's give a path along a at 1.79 eV. That figure comes from a run that broke down, so it is no result. Within one search, any second potential only recalculates the energies, with no atom moved, and its figures aren't given here."]}, "run_times": {"this_calculation": ["The learned potential PET-MAD, relaxations and nudged elastic bands for an interstitial's hops (65 atoms, at least 16 paths, minima and saddles relaxed again with 257 atoms): 53 min on 16 vCPUs (Intel Xeon).", "The learned potential PET-OMat, relaxations and nudged elastic bands for an interstitial's hops (65 atoms, at least 19 paths, minima and saddles relaxed again with 257 atoms): 44 min on 16 vCPUs (AMD EPYC).", "The learned potential PET-OMat, finite-difference Hessian to precondition DFT's steps, 4 runs (65 atoms): 28 to 29 s each on 4 vCPUs (Intel Xeon), summing to 1.9 min.", "r²SCAN single point, 26 runs (65 atoms, 1 k-point, charged cell): 12 to 17 s each on 4 vCPUs (AMD EPYC), summing to 6.2 min.", "Together these used 26 vCPU-hours."]}}